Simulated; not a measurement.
{"material": "amorphous Ta₂O₅", "defect": "Fe in place of Ta", "method": "These results are calculated by density functional theory, in the hybrid HSE06 unless a key names another functional. The film is modelled by 6 periodic cells, with no surface, which were chosen from 8 for a low energy and a wide gap. First the learned potential PET-MAD-S 1.6 quenched them from the melt at about 70 K/ps, with springs to keep hot anions from pairing. r²SCAN then aged each by keeping whichever of over 100 local disturbances lowered it, and r²SCAN+rVV10 relaxed it to zero stress. Plain r²SCAN then relaxed its atoms once more. Each site is a random Ta atom of a cell. The film only relaxes about the defect, and isn't melted or annealed with it, so an impurity that was there during growth may be bonded otherwise. Our plane-wave PAW DFT code relaxed each charge at fixed volume and spin, first in r²SCAN (500 eV) from distorted starts and from the neighbouring charges' structures, and then in HSE06 (450 eV) from the best of those, at Γ. Spin–orbit coupling and zero-point motion are left out. Charged cells have Kumagai and Oba's correction, and vertical levels that of Gake et al., both in our own code, with the film's dielectric constants from perturbation theory in r²SCAN, at Γ in one to three of its cells.", "known_error": "In our tests, mostly on vacancies, H and main-group guests in oxides and nitrides, a site's thermodynamic level in HSE06 moved by 0.05 eV in VASP at the same structures (root mean square), by 0.2 in a cell four times as large, and by 0.2 with 60% more starts, which moved a mean of six sites by 0.1. Most hardly moved, and a few by 1 eV or more. Those starts moved HSE06's vertical levels by 0.4 eV, and formation energies in both HSE06 and r²SCAN by 0.2, apart from two sites in Si₃N₄. Where we compared them, HSE06's gaps of such cells lay from about 1.5 eV under measured ones (SiO₂ and AlN) to about 1 over (Nb₂O₅), so whether a level near an edge is in a real film's gap isn't settled.", "check_against_measurements": "In HSE06, eleven vertical levels in amorphous oxides were 0.9 eV from measured absorption, photoemission and detrapping energies (root mean square), which misses our bar of 0.6, though an absorption also has the attraction that these leave out. The error in a change was 1.2 eV, against 2.1 for predicting none. HSE06's thermodynamic levels in two silicate glasses failed against redox potentials in melts: under 80% of pairs were in order, and changes were worse than predicting none. A melt compensates each charge and these cells don't, and the errors follow the defect's charge, by about 1 eV for each unit.", "definitions": "A level is the Fermi level at which two relaxed charges are equal in energy, whatever barrier lies between them. A vertical level keeps the atoms of its first charge, and has no attraction between electron and hole. Each method's edges are its own highest filled and lowest empty levels of the same cell with nothing added. They can be tail states, and they and the film's own traps can lie on the miscoordinated atoms that a fast quench leaves. U is the level at which a charge gains an electron less that at which it loses one. It is given only at sites where every carrier is on or beside the defect, and the spin on the Fe changes in both steps with no bond between anions made or broken, so its mean needn't be the difference of the mean levels. A carrier counts as spread if under about half of it lies in a sphere of 15 atoms' volume. So small a cell can't hold a shallow, hydrogen-like state. A state with no unpaired electron is spin-restricted. Each method has its own state of each charge, which is the lowest that it found, except that one with a spread carrier has to be 0.7 eV lower to count, and one with a carrier trapped elsewhere 0.5 eV. Charges that weren't tried can be lower, as the film itself can trap further carriers. A bond is any contact within 0.45 Å of the covalent radii's sum that no third atom bridges at over 80°. Formation energies have the Fermi level at the method's own valence edge, and exchange atoms with bcc Fe and bcc Ta. They leave out what the glass itself gained, where undoing the defect shows a gain. If the Fe held all the change, its formal valence would be the charge plus 5. An atom's spin or share is that in its Voronoi cell.", "charges_tried": ["0", "−1", "−2", "−3", "−4"], "site": "2 of 6", "place_angstrom": [4.97, 6.63, 4.59], "bonds_of_the_Ta_that_was_there_in_r2scan": "O at 1.84, O at 1.86, O at 1.97, O at 1.99, O at 2.08, O at 2.43 Å", "the_host_cells_atoms_by_number_of_bonds_in_r2scan": {"O": {"2": 39, "3": 36}, "Ta": {"5": 3, "6": 19, "7": 7, "8": 1}}, "structure_before_relaxing_made_from_the_r2scan_host": {"lattice_angstrom": [[10.972, 0.326, 0.178], [0.326, 10.692, 0.306], [0.178, 0.302, 11.403]], "positions_angstrom": {"O1": [9.12, 1.11, 5.41], "O2": [6.64, 9.66, 9.04], "O3": [6.94, 6.23, 7.43], "O4": [2.41, 11.3, 6.2], "O5": [-0.69, 6.85, 5.86], "O6": [0.71, 10.57, 8.87], "O7": [4.7, 2.61, 10.35], "O8": [5.0, 7.22, 8.99], "O9": [5.05, 10.96, 4.93], "O10": [4.13, 5.21, 5.41], "O11": [1.78, 2.2, 9.85], "O12": [7.24, 2.14, 0.61], "O13": [6.12, 8.64, 3.87], "O14": [2.3, 6.56, 7.61], "O15": [3.1, 6.68, 10.69], "O16": [1.21, -0.17, 0.06], "O17": [9.2, 5.9, 4.28], "O18": [11.85, 8.94, 10.78], "O19": [10.72, 2.73, 11.84], "O20": [6.11, 3.66, 3.48], "O21": [3.36, 7.73, 4.37], "O22": [10.75, 1.38, 3.61], "O23": [0.74, 7.41, 3.54], "O24": [1.09, 4.45, 0.43], "O25": [10.9, 8.22, 8.24], "O26": [6.83, 5.93, 4.72], "O27": [7.34, 10.65, 6.46], "O28": [9.76, 2.86, 9.66], "O29": [2.49, 4.42, 9.53], "O30": [5.36, 8.13, 11.57], "O31": [5.08, 6.54, 2.51], "O32": [4.83, 9.87, 7.11], "O33": [9.37, 0.71, 1.64], "O34": [8.5, 4.32, 6.14], "O35": [7.92, 8.31, 6.05], "O36": [9.06, 9.84, 4.25], "O37": [0.17, 4.16, 8.31], "O38": [1.68, 2.04, 1.8], "O39": [10.62, 2.53, 6.91], "O40": [9.73, 5.13, 11.0], "O41": [7.64, 4.14, 8.94], "O42": [5.32, 7.67, 6.09], "O43": [-1.21, 10.54, 10.7], "O44": [2.3, 7.06, 1.43], "O45": [9.37, 5.84, 7.84], "O46": [1.03, 5.11, 5.94], "O47": [9.27, 8.24, 10.52], "O48": [0.05, 4.51, 2.79], "O49": [8.17, 2.11, 7.61], "O50": [3.13, 0.96, 8.37], "O51": [4.05, 9.06, 2.14], "O52": [7.53, 6.54, 10.31], "O53": [1.52, 9.93, 2.88], "O54": [2.13, 5.14, 3.78], "O55": [3.35, 3.11, 3.4], "O56": [2.87, 3.1, 7.06], "O57": [10.34, 6.9, 1.13], "O58": [4.72, 1.64, 1.7], "O59": [1.23, 2.74, 4.7], "O60": [5.44, 5.37, 10.97], "O61": [3.26, 9.29, 9.56], "O62": [6.61, 10.23, 1.36], "O63": [3.38, 4.55, 1.39], "O64": [5.05, 10.72, 10.9], "O65": [4.38, 2.5, 5.35], "O66": [4.72, 4.62, 8.47], "O67": [7.19, 1.25, 9.94], "O68": [7.52, 7.62, 1.45], "O69": [7.94, 5.13, 1.75], "O70": [11.21, 10.17, 6.13], "O71": [0.66, 6.06, 9.71], "O72": [6.82, 1.14, 3.43], "O73": [8.72, 3.01, 3.49], "O74": [9.09, 10.19, 8.16], "O75": [5.35, 1.66, 7.69], "Ta76": [2.46, 8.34, 2.86], "Ta77": [4.45, 6.31, 12.17], "Ta78": [7.82, 4.61, 3.48], "Ta79": [5.12, 9.08, 9.89], "Ta80": [0.24, 5.82, 4.24], "Ta81": [0.33, 6.09, 7.58], "Ta82": [2.77, 3.79, 5.21], "Ta83": [5.98, 8.61, 1.94], "Ta84": [0.95, 6.64, -0.04], "Ta85": [8.39, 6.34, 6.15], "Ta86": [1.78, 3.88, 2.24], "Ta87": [0.42, 0.71, 1.55], "Ta88": [5.6, 1.16, 0.05], "Ta89": [11.29, 4.23, 10.46], "Ta90": [8.83, 1.56, -0.27], "Ta91": [9.37, 9.85, 6.15], "Ta92": [8.78, 6.74, 11.74], "Ta93": [8.68, 1.03, 3.46], "Ta94": [0.26, 1.14, 5.36], "Ta95": [10.26, 9.46, 9.58], "Ta96": [5.11, 2.06, 3.51], "Ta97": [3.45, 2.87, 8.94], "Ta98": [7.32, 11.47, 8.37], "Ta99": [3.45, 6.04, 8.92], "Ta100": [6.5, 5.53, 9.11], "Ta101": [6.09, 9.38, 5.7], "Ta102": [3.84, 0.93, 6.44], "Ta103": [2.15, 10.82, 9.91], "Ta104": [9.28, 3.69, 7.79], "Fe105": [4.97, 6.63, 4.59]}}, "gap_in_hse06_ev": 4.84, "gap_in_r2scan_ev": 3.73, "levels": [{"charges": "0/−1", "above_valence_edge_in_hse06_ev": 1.03, "below_conduction_edge_in_hse06_ev": 3.82, "above_valence_edge_in_r2scan_ev": 0.01, "notes_on_hse06": ["Here a carrier lies mainly on the film's atoms beyond the defect's first neighbours at charge 0, in a trap that the film has anyway or that the defect made."]}, {"charges": "−1/−2", "above_valence_edge_in_hse06_ev": 0.95, "below_conduction_edge_in_hse06_ev": 3.9, "above_valence_edge_in_r2scan_ev": 0.86}, {"charges": "−2/−3", "above_valence_edge_in_hse06_ev": 3.04, "below_conduction_edge_in_hse06_ev": 1.81, "above_valence_edge_in_r2scan_ev": 2.56}, {"charges": "−3/−4", "above_valence_edge_in_hse06_ev": 4.63, "below_conduction_edge_in_hse06_ev": 0.21, "above_valence_edge_in_r2scan_ev": 3.98, "notes_on_hse06": ["Here a carrier lies mainly on the film's atoms beyond the defect's first neighbours at charge −4, in a trap that the film has anyway or that the defect made."]}, {"charges": "0/−2", "above_valence_edge_in_hse06_ev": 0.99, "below_conduction_edge_in_hse06_ev": 3.86, "above_valence_edge_in_r2scan_ev": 0.43, "notes_on_hse06": ["Here a carrier lies mainly on the film's atoms beyond the defect's first neighbours at charge 0, in a trap that the film has anyway or that the defect made."]}], "vertical_levels": [{"from_charge": "−1", "to_charge": "−2", "above_valence_edge_in_hse06_ev": 2.4, "below_conduction_edge_in_hse06_ev": 2.45}, {"from_charge": "−2", "to_charge": "−3", "above_valence_edge_in_hse06_ev": 4.07, "below_conduction_edge_in_hse06_ev": 0.77}, {"from_charge": "−3", "to_charge": "−2", "above_valence_edge_in_hse06_ev": 2.06, "below_conduction_edge_in_hse06_ev": 2.79}], "u_by_charge_in_hse06_ev": {"−2": 2.09}, "states_in_hse06": [{"charge": "0", "unpaired_electrons": 3, "carriers": "some trapped elsewhere in the film", "lowest_of_the_charges_tried_at_fermi_levels": "below 0.99 eV", "formation_energy_in_r2scan_ev": 7.88, "bonds_of_the_added_Fe": "O at 1.80, O at 1.85, O at 1.86, O at 1.89, O at 2.22, O at 2.31 Å", "atoms_with_most_spin": [{"atom": "Fe105", "spin": 3.57}, {"atom": "O3", "spin": -0.81, "from_the_added_atom_angstrom": 3.6, "bonds": "Ta at 2.06, Ta at 2.08 Å"}], "other_minima": [{"uncorrected_energy_over_this_in_hse06_ev": 0.02, "unpaired_electrons": 5}, {"uncorrected_energy_over_this_in_hse06_ev": 0.39, "unpaired_electrons": 3}, {"uncorrected_energy_over_this_in_hse06_ev": 0.8, "unpaired_electrons": 3, "carriers": "on or beside the defect"}, {"uncorrected_energy_over_this_in_hse06_ev": 0.83, "unpaired_electrons": 5, "carriers": "on or beside the defect"}, {"uncorrected_energy_over_this_in_hse06_ev": 0.87, "unpaired_electrons": 3, "carriers": "on or beside the defect"}], "unpaired_electrons_tried_in_either_method": [1, 3, 5], "starts": {"HSE06": 7, "r²SCAN": 18}, "largest_force_ev_per_angstrom": 0.03, "relaxed_positions_of_atoms_that_moved_over_0.15_angstrom": {"O3": [6.91, 6.07, 7.47], "O5": [-0.99, 7.32, 5.5], "O6": [0.83, 10.48, 8.77], "O8": [5.16, 7.17, 8.85], "O10": [3.96, 5.27, 5.82], "O11": [1.91, 3.18, 10.0], "O14": [2.36, 7.15, 7.41], "O15": [3.2, 6.49, 10.74], "O16": [1.29, 0.09, -0.13], "O18": [12.04, 8.93, 10.7], "O25": [10.94, 8.06, 8.27], "O28": [9.61, 2.93, 9.73], "O29": [2.51, 4.96, 8.2], "O34": [8.26, 4.37, 6.21], "O35": [7.66, 8.21, 6.22], "O37": [0.01, 4.13, 8.42], "O40": [9.59, 5.27, 11.14], "O41": [7.72, 4.37, 8.98], "O42": [5.13, 7.47, 6.15], "O45": [9.59, 5.93, 7.52], "O46": [0.9, 5.29, 5.97], "O50": [2.98, 1.12, 8.61], "O52": [7.51, 6.77, 10.4], "O53": [1.5, 9.89, 2.66], "O56": [2.97, 2.85, 7.0], "O57": [10.48, 7.01, 1.09], "O59": [1.23, 2.76, 4.85], "O60": [5.62, 5.23, 11.16], "O61": [3.42, 9.08, 9.47], "O68": [7.63, 7.77, 1.58], "O69": [7.93, 5.28, 1.83], "O71": [0.72, 5.94, 9.8], "O75": [5.39, 1.44, 7.63], "Ta79": [5.26, 8.98, 9.92], "Ta81": [0.71, 6.0, 7.8], "Ta84": [1.15, 6.62, -0.08], "Ta89": [11.03, 4.26, 10.57], "Ta91": [9.39, 9.61, 6.02], "Ta92": [8.87, 6.97, 11.82], "Ta95": [10.38, 9.45, 9.45], "Ta97": [3.36, 3.2, 8.9], "Ta99": [3.94, 6.21, 7.51], "Ta100": [6.46, 5.6, 9.42], "Ta101": [5.96, 9.32, 5.83], "Ta103": [2.29, 10.52, 9.85], "Fe105": [5.04, 6.77, 4.44]}}, {"charge": "−1", "unpaired_electrons": 4, "carriers": "on or beside the defect", "formation_energy_in_r2scan_ev": 7.88, "correction_included_in_hse06_ev": 0.16, "bonds_of_the_added_Fe": "O at 1.80, O at 1.85, O at 1.86, O at 1.89, O at 2.24, O at 2.27 Å", "atoms_with_most_spin": [{"atom": "Fe105", "spin": 3.56}], "other_minima": [{"uncorrected_energy_over_this_in_hse06_ev": -0.16, "unpaired_electrons": 4, "carriers": "some trapped elsewhere in the film"}], "unpaired_electrons_tried_in_either_method": [0, 2, 4], "starts": {"HSE06": 2, "r²SCAN": 14}, "largest_force_ev_per_angstrom": 0.022, "relaxed_positions_of_atoms_that_moved_over_0.15_angstrom": {"O5": [-1.0, 7.33, 5.57], "O6": [0.81, 10.5, 8.79], "O10": [3.97, 5.29, 5.79], "O11": [1.93, 3.2, 10.0], "O14": [2.34, 7.15, 7.36], "O15": [3.16, 6.5, 10.73], "O16": [1.29, 0.11, -0.12], "O17": [9.16, 5.81, 4.4], "O18": [12.01, 8.95, 10.71], "O25": [10.96, 8.06, 8.29], "O26": [6.68, 5.97, 4.67], "O29": [2.53, 5.0, 8.21], "O34": [8.32, 4.33, 6.21], "O35": [7.66, 8.26, 6.08], "O37": [0.04, 4.11, 8.41], "O40": [9.57, 5.24, 11.12], "O41": [7.77, 4.27, 9.01], "O42": [5.09, 7.51, 6.11], "O45": [9.62, 5.92, 7.56], "O46": [0.9, 5.27, 5.97], "O50": [2.98, 1.16, 8.59], "O52": [7.51, 6.73, 10.38], "O53": [1.49, 9.9, 2.67], "O56": [2.98, 2.88, 6.99], "O57": [10.44, 7.0, 1.07], "O59": [1.25, 2.75, 4.85], "O60": [5.59, 5.27, 11.06], "O61": [3.37, 9.13, 9.46], "O68": [7.58, 7.76, 1.53], "O69": [7.94, 5.29, 1.84], "O71": [0.7, 5.93, 9.8], "O74": [9.17, 10.08, 8.04], "O75": [5.4, 1.46, 7.63], "Ta79": [5.22, 8.97, 9.87], "Ta81": [0.71, 5.99, 7.8], "Ta84": [1.11, 6.63, -0.08], "Ta88": [5.51, 1.15, -0.08], "Ta89": [11.04, 4.25, 10.56], "Ta91": [9.38, 9.6, 6.0], "Ta92": [8.83, 6.95, 11.79], "Ta95": [10.37, 9.45, 9.45], "Ta97": [3.38, 3.23, 8.89], "Ta99": [3.94, 6.25, 7.48], "Ta101": [5.96, 9.33, 5.79], "Ta103": [2.28, 10.58, 9.85], "Fe105": [5.02, 6.76, 4.41]}}, {"charge": "−2", "unpaired_electrons": 5, "carriers": "on or beside the defect", "lowest_of_the_charges_tried_at_fermi_levels": "above 0.99 eV and below 3.04 eV", "formation_energy_in_r2scan_ev": 8.74, "correction_included_in_hse06_ev": 0.41, "bonds_of_the_added_Fe": "O at 1.94, O at 1.99, O at 2.00, O at 2.06, O at 2.06, O at 2.38 Å", "atoms_with_most_spin": [{"atom": "Fe105", "spin": 4.29}, {"atom": "O42", "spin": 0.14, "from_the_added_atom_angstrom": 2.0, "bonds": "Ta at 1.96, Fe at 2.00, Ta at 2.11 Å"}, {"atom": "O21", "spin": 0.13, "from_the_added_atom_angstrom": 1.9, "bonds": "Ta at 1.81, Fe at 1.94 Å"}, {"atom": "O26", "spin": 0.11, "from_the_added_atom_angstrom": 2.0, "bonds": "Fe at 1.99, Ta at 2.00, Ta at 2.15 Å"}], "unpaired_electrons_tried_in_either_method": [1, 3, 5], "starts": {"HSE06": 1, "r²SCAN": 17}, "largest_force_ev_per_angstrom": 0.015, "relaxed_positions_of_atoms_that_moved_over_0.15_angstrom": {"O5": [-1.01, 7.34, 5.58], "O10": [4.0, 5.33, 5.77], "O11": [1.95, 3.2, 10.01], "O13": [6.0, 8.69, 3.95], "O14": [2.35, 7.17, 7.4], "O15": [3.15, 6.53, 10.71], "O16": [1.29, 0.11, -0.1], "O17": [9.24, 5.76, 4.41], "O18": [12.01, 8.94, 10.74], "O25": [10.96, 8.04, 8.31], "O29": [2.55, 5.01, 8.22], "O34": [8.33, 4.3, 6.22], "O35": [7.65, 8.26, 6.07], "O37": [0.07, 4.09, 8.42], "O40": [9.59, 5.23, 11.14], "O41": [7.78, 4.27, 9.01], "O42": [5.07, 7.57, 6.24], "O45": [9.66, 5.87, 7.51], "O46": [0.98, 5.27, 5.97], "O50": [2.98, 1.18, 8.6], "O52": [7.55, 6.71, 10.39], "O53": [1.48, 9.91, 2.71], "O56": [2.99, 2.9, 7.0], "O59": [1.27, 2.76, 4.87], "O60": [5.61, 5.28, 11.05], "O61": [3.35, 9.13, 9.45], "O62": [6.41, 10.2, 1.31], "O64": [4.97, 10.7, 10.76], "O66": [4.86, 4.68, 8.47], "O68": [7.57, 7.77, 1.53], "O69": [7.96, 5.31, 1.88], "O71": [0.7, 5.92, 9.81], "O74": [9.18, 10.07, 8.06], "O75": [5.41, 1.51, 7.64], "Ta81": [0.72, 5.98, 7.81], "Ta84": [1.13, 6.62, -0.06], "Ta89": [11.05, 4.25, 10.58], "Ta91": [9.36, 9.6, 6.01], "Ta92": [8.83, 6.95, 11.83], "Ta95": [10.38, 9.43, 9.47], "Ta97": [3.4, 3.25, 8.9], "Ta99": [3.97, 6.3, 7.51], "Ta100": [6.56, 5.59, 9.26], "Ta101": [5.93, 9.28, 5.81], "Ta103": [2.3, 10.6, 9.86]}}, {"charge": "−3", "unpaired_electrons": 4, "carriers": "on or beside the defect", "lowest_of_the_charges_tried_at_fermi_levels": "above 3.04 eV and below 4.63 eV", "formation_energy_in_r2scan_ev": 11.3, "correction_included_in_hse06_ev": 0.82, "bonds_of_the_added_Fe": "O at 2.02, O at 2.03, O at 2.11, O at 2.18, O at 2.18 Å", "atoms_with_most_spin": [{"atom": "Fe105", "spin": 3.7}], "unpaired_electrons_tried_in_either_method": [0, 2, 4], "starts": {"HSE06": 1, "r²SCAN": 16}, "largest_force_ev_per_angstrom": 0.026, "relaxed_positions_of_atoms_that_moved_over_0.15_angstrom": {"O3": [7.04, 6.26, 7.54], "O5": [-1.03, 7.35, 5.6], "O9": [4.96, 10.97, 5.05], "O10": [3.93, 5.3, 5.87], "O11": [1.92, 3.18, 10.02], "O13": [6.04, 8.82, 3.9], "O14": [2.3, 7.17, 7.42], "O16": [1.29, 0.11, -0.09], "O17": [9.27, 5.75, 4.42], "O25": [10.94, 8.05, 8.33], "O29": [2.52, 5.01, 8.27], "O31": [5.07, 6.67, 2.3], "O32": [4.76, 9.94, 7.28], "O34": [8.33, 4.29, 6.22], "O35": [7.62, 8.26, 6.04], "O37": [0.05, 4.09, 8.44], "O40": [9.57, 5.22, 11.17], "O41": [7.76, 4.26, 9.0], "O42": [5.02, 7.61, 6.33], "O45": [9.66, 5.87, 7.51], "O46": [0.97, 5.28, 5.98], "O50": [2.97, 1.2, 8.59], "O52": [7.56, 6.7, 10.39], "O53": [1.47, 9.93, 2.73], "O56": [2.98, 2.91, 7.01], "O59": [1.27, 2.76, 4.88], "O60": [5.61, 5.28, 11.04], "O61": [3.3, 9.13, 9.43], "O62": [6.38, 10.19, 1.23], "O64": [4.91, 10.72, 10.72], "O68": [7.56, 7.8, 1.52], "O69": [7.96, 5.33, 1.9], "O71": [0.65, 5.92, 9.82], "O74": [9.18, 10.07, 8.06], "Ta77": [4.46, 6.29, 12.01], "Ta81": [0.7, 5.98, 7.83], "Ta84": [1.12, 6.62, -0.05], "Ta88": [5.5, 1.13, -0.08], "Ta89": [11.03, 4.26, 10.59], "Ta91": [9.35, 9.6, 6.02], "Ta92": [8.82, 6.96, 11.84], "Ta97": [3.38, 3.27, 8.91], "Ta99": [3.93, 6.32, 7.53], "Ta100": [6.55, 5.6, 9.26], "Ta101": [5.89, 9.24, 5.8], "Ta103": [2.3, 10.62, 9.87]}}, {"charge": "−4", "unpaired_electrons": 5, "carriers": "some trapped elsewhere in the film", "lowest_of_the_charges_tried_at_fermi_levels": "above 4.63 eV", "formation_energy_in_r2scan_ev": 15.28, "correction_included_in_hse06_ev": 1.09, "bonds_of_the_added_Fe": "O at 2.02, O at 2.03, O at 2.11, O at 2.17, O at 2.17 Å", "atoms_with_most_spin": [{"atom": "Fe105", "spin": 3.7}, {"atom": "Ta87", "spin": 0.5, "from_the_added_atom_angstrom": 6.9, "bonds": "O at 1.90, O at 1.91, O at 2.00, O at 2.09, O at 2.09, O at 2.10 Å"}], "other_minima": [{"uncorrected_energy_over_this_in_hse06_ev": 0.18, "unpaired_electrons": 3}], "unpaired_electrons_tried_in_either_method": [1, 3, 5], "starts": {"HSE06": 2, "r²SCAN": 20}, "largest_force_ev_per_angstrom": 0.028, "relaxed_positions_of_atoms_that_moved_over_0.15_angstrom": {"O3": [7.04, 6.26, 7.55], "O5": [-1.03, 7.34, 5.59], "O10": [3.94, 5.3, 5.87], "O11": [1.93, 3.2, 10.03], "O13": [6.04, 8.82, 3.9], "O14": [2.32, 7.17, 7.41], "O16": [1.33, 0.12, -0.16], "O17": [9.27, 5.74, 4.42], "O18": [12.0, 8.94, 10.71], "O19": [10.59, 2.82, 11.93], "O25": [10.94, 8.05, 8.3], "O29": [2.53, 5.01, 8.26], "O31": [5.08, 6.66, 2.3], "O32": [4.74, 9.94, 7.26], "O34": [8.32, 4.29, 6.24], "O35": [7.62, 8.25, 6.05], "O37": [0.06, 4.1, 8.44], "O40": [9.57, 5.26, 11.14], "O41": [7.78, 4.27, 9.02], "O42": [5.03, 7.61, 6.34], "O45": [9.66, 5.87, 7.51], "O46": [0.97, 5.28, 5.98], "O50": [2.97, 1.2, 8.58], "O52": [7.55, 6.71, 10.38], "O53": [1.47, 9.9, 2.7], "O56": [2.98, 2.92, 7.01], "O57": [10.43, 7.02, 1.09], "O59": [1.28, 2.76, 4.88], "O60": [5.62, 5.27, 11.04], "O61": [3.33, 9.12, 9.43], "O62": [6.4, 10.2, 1.25], "O64": [4.97, 10.71, 10.71], "O66": [4.86, 4.69, 8.48], "O68": [7.57, 7.8, 1.52], "O69": [7.97, 5.33, 1.89], "O71": [0.67, 5.94, 9.81], "O74": [9.17, 10.07, 8.05], "O75": [5.42, 1.54, 7.63], "Ta81": [0.7, 5.99, 7.82], "Ta84": [1.14, 6.63, -0.05], "Ta88": [5.53, 1.14, -0.09], "Ta89": [11.04, 4.27, 10.6], "Ta91": [9.35, 9.59, 6.02], "Ta92": [8.83, 6.98, 11.83], "Ta95": [10.37, 9.45, 9.47], "Ta97": [3.38, 3.26, 8.91], "Ta99": [3.94, 6.31, 7.53], "Ta100": [6.55, 5.6, 9.27], "Ta101": [5.89, 9.24, 5.8], "Ta103": [2.28, 10.59, 9.83]}}]}